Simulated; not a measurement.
{"formula": "Ca3Ru2O7", "space_group": "P2/c", "property": "band gap", "method": {"name": "HSE06, without phonons or spin–orbit coupling", "program": "dft", "known_error": "In our one test on a magnet of a 4d or 5d metal HSE06's gap was about 2 eV wider than the measured one, and in 44 magnetic insulators of 3d metals it missed by 0.7 eV on average."}, "notes": ["The least direct gap is taken within one spin.", "HSE06's band edges were sought on its k-mesh, at points where the ground state's bands lie at or near their edges, and where its own levels pointed to a narrower gap. So a place that symmetry doesn't fix is usually taken from those bands, and is only rough.", "Coordinates of k are in the reciprocal axes of the conventional cell.", "The remaining notes are on the crystal's structure and ground state.", "Without a U, r²SCAN can turn an insulating oxide or halide with moments into a metal.", "r²SCAN can give a metal moments that are too large, or that the real one lacks, and can choose the wrong order."], "caution": "Some of these results are doubtful; see the notes after them.", "structure": {"cell": {"a": 10.275, "b": 5.452, "c": 5.358, "beta": 103.96}, "sites": [["Ca", "2e", 0, 0.2413, 0.25], ["Ca", "4g", 0.3766, 0.2716, 0.4616], ["Ru", "4g", 0.1964, 0.2477, 0.848], ["O", "2e", 0, 0.8137, 0.25], ["O", "4g", 0.1734, 0.446, 0.5294], ["O", "4g", 0.2172, 0.0574, 0.1667], ["O", "4g", 0.3957, 0.2914, 0.9315]], "relaxed_in": "r²SCAN", "starting_structure": "a guess, made by putting other elements into another crystal's structure, and relaxing or resizing it with learned potentials"}, "values": {"band_gap_eV": 0.17, "gap_type": "indirect", "valence_top_at": "near k = (0.25, 0.5, −0.4)", "conduction_bottom_at": "Γ", "least_direct_gap_eV": 0.42, "least_direct_gap_at": "Γ"}, "ground_state": {"method": "r²SCAN", "program": "dft", "energy_above_hull_meV_per_atom": 30, "band_gap_eV": 0.0, "magnetic_order": "ferromagnetic", "kind_of_order_is_decided_in_this_method": false}, "notes_on_the_results": {"notes": ["Both edges belong to the minority spin.", "HSE06 can hold up moments and open a false gap in a compound of a 4d or 5d metal that is really a metal, as many ruthenates and molybdates are.", "The remaining notes are on the crystal's structure and ground state.", "The crystal's relaxation began in space group Ccce with 24 atoms in the primitive cell, and didn't keep that symmetry.", "Another structure of this formula, one from the Materials Project in space group Cmc2_1, lies 23 meV per atom below the crystal.", "The magnetic order is undecided, since an order that lay near or below parallel spins in rougher runs has no final run on this structure.", "The ground state leaves out spin–orbit coupling, which is strong on Ru, and can change or remove the moments, and with them the order and any gap."]}, "run_times": {"this_property": ["HSE06 single point with band energies, 2 runs (24 atoms, 60 k-points, spin-polarised): 2.5 min (bands at 13 k-points) and 3.0 min (bands at 5 k-points) on 16 vCPUs (AMD EPYC).", "HSE06 single point with band energies (24 atoms, 60 k-points, bands at 13 k-points, spin-polarised): 1.8 min on 32 vCPUs (AMD EPYC).", "PBEsol+U single point, 6 runs (24 atoms, 12 k-points, spin-polarised): 13 to 20 s each on 4 vCPUs (AMD EPYC), summing to 93 s.", "PBEsol+U search for the lowest filling of the orbitals (24 atoms, 12 k-points, spin-polarised, light settings): 10 min on 4 vCPUs (AMD EPYC).", "Together these used 3.2 vCPU-hours."]}}